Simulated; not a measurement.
{"formula": "TaFe4", "space_group": "I4/m", "property": "electric field gradients and quadrupole couplings", "method": {"name": "r²SCAN", "program": "dft", "known_error": "In our tests on 74 crystals, none a known magnet or with a U, 83 quadrupole couplings lay typically 10% from the measured ones, but small ones can be far off, and in four salts with nearly degenerate d orbitals Fe's Mössbauer splittings were mostly 1.6 to 3 times too large."}, "notes": ["The gradients are for atoms at rest. Vzz is the tensor's principal value of largest size. A coupling is the size of eQVzz/h, for the isotope's tabulated quadrupole moment Q (Stone, IAEA, INDC(NDS)-0833, 2021).", "Spin–orbit coupling is left out, which can move the gradients at and beside Ta. In our tests it moved some heavy elements' by next to nothing, and Bi's in Bi₂Se₃ by over half.", "The gradients are those of the magnetic state, whose order, uneven filling of the orbitals or slight distortion can give a site a gradient or an asymmetry that the structure's symmetry forbids. Where it makes a site's atoms differ, the largest is given. An NQR line leaves out the hyperfine field of that order, which would split it.", "The remaining notes are on the crystal's structure and ground state.", "r²SCAN puts the magnetic metals Cr, Fe and Co too low in energy beside many of their compounds, so one that has been made can seem unstable, most of all where that element is among its competing phases.", "r²SCAN can give a metal moments that are too large, or that the real one lacks, and can choose the wrong order."], "caution": "Some of these results are doubtful; see the notes after them.", "values": {"sites": {"Ta": {"Vzz_1e21_V_per_m2": 3.09, "asymmetry": 0.0, "Vzz_axis": "along c", "isotope": "181Ta", "quadrupole_coupling_size_MHz": 237, "highest_NQR_line_MHz": 50.8}, "Fe": {"Vzz_1e21_V_per_m2": 0.58, "asymmetry": 0.21}}}, "structure": {"cell": {"a": 6.508, "c": 3.013}, "sites": [["Ta", "2a", 0, 0, 0], ["Fe", "8h", 0.1892, 0.3963, 0]], "relaxed_in": "r²SCAN", "starting_structure": "a calculated one from the Alexandria database"}, "ground_state": {"method": "r²SCAN", "program": "dft", "energy_above_hull_meV_per_atom": 43, "magnetic_order": "ferrimagnetic"}, "notes_on_the_results": {"notes": ["By Löwdin's projections, Ta's d orbitals hold 4.23 electrons, and dxy + dx²−y² − (dxz + dyz)/2 − dz² is −0.02, with z along the axis of Vzz. These counts move charge from anions to cations, so they compare only between sites with like neighbours, and to about 0.03 electron. A positive imbalance makes Vzz more positive, but uneven p orbitals, which aren't counted, often outweigh it.", "At Fe, a coarser mesh of k-points may change the gradient by up to a quarter, or by 0.04 × 10²¹ V/m² where it is small."]}, "run_times": {"this_property": ["r²SCAN single point with electric field gradients, 2 runs (5 atoms, spin-polarised): 36 s (6,591 k-points) and 48 s (3,000 k-points) on 16 vCPUs (AMD EPYC).", "r²SCAN single point (5 atoms, 1,536 k-points, spin-polarised): 62 s on 4 vCPUs (AMD EPYC).", "Together these used 27 vCPU-minutes."]}}